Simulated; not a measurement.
{"formula": "SrGdF5", "space_group": "C2/c", "property": "effective masses", "method": {"name": "r²SCAN without spin–orbit coupling or phonons, as the bare bands' conductivity masses, averaged over each edge's carriers at 300 K", "program": "The DFT code and BoltzTraP2 26.3.1"}, "notes": ["A carrier's mass is the harmonic mean over directions.", "The distance to the next band is the least at one k-point, among the states within 0.1 eV of the edge.", "Spin–orbit coupling on its heavy atoms can change the masses markedly.", "The moments are held in their order, which a real crystal may have lost at 300 K. Another order, even of nearly the same energy, can halve or double a heavy mass.", "Values are capped at 50 mₑ. A heavier mass is only rough, and the interpolation's noise can make it far too light.", "Coordinates of k are in the reciprocal axes of the conventional cell.", "The remaining notes are on the crystal's structure and ground state.", "The gap of a halide in r²SCAN is typically 25 to 35% too narrow, by our tests.", "r²SCAN can choose the wrong magnetic order, or give one to a crystal that really has none."], "caution": "Some of these results are doubtful; see the notes after them.", "structure": {"cell": {"a": 4.321, "b": 15.826, "c": 5.734, "beta": 93.15}, "sites": [["Sr", "4e", 0, 0.1779, 0.25], ["Gd", "4e", 0, 0.4233, 0.25], ["F", "4e", 0, 0.8732, 0.25], ["F", "8f", 0.0073, 0.3091, -0.002], ["F", "8f", 0.2381, 0.4602, 0.6053]], "relaxed_in": "r²SCAN", "starting_structure": "a calculated one, made by putting other elements into a structure from the Materials Project or the Crystallography Open Database and relaxing it with the learned potential PET-OMat"}, "values": {"electron_mass_mₑ": "over 50", "electron_masses_by_direction_mₑ": {"at 4° from a": "over 50", "at 4° from the normal to the ab plane": "over 50", "along b": "over 50"}, "electron_density_of_states_mass_mₑ": "over 50", "conduction_bottom_at": "zone-boundary point k = (0.5, 0.5, 0)", "distance_to_the_next_conduction_band_of_its_spin_eV": 0.0, "hole_mass_mₑ": 12, "hole_masses_by_direction_mₑ": {"along [101]": 6.3, "at 17° from [10−1]": 14, "along b": "over 50"}, "hole_density_of_states_mass_mₑ": 8.4, "effective_density_of_valence_states_at_300_K_per_cm3": 6.2e+20, "valence_top_at": "Γ", "distance_to_the_next_valence_band_of_its_spin_eV": 0.03}, "ground_state": {"method": "r²SCAN", "program": "dft", "energy_above_hull_meV_per_atom": 11, "magnetic_order": "antiferromagnetic", "kind_of_order_is_decided_in_this_method": false}, "notes_on_the_results": {"notes": ["Electrons, whose edge lies at the zone-boundary point k = (0.5, 0.5, 0): 190 mₑ at 4° from a, 410 at 4° from the normal to the ab plane and 47000 along b, with a harmonic mean of 380. Their density-of-states mass, with all bands and valleys, is 58 mₑ. At the edge's own wavevector, the next band of its spin lies 0.02 eV higher. Among the states within 0.1 eV of the edge, that vertical distance falls to zero.", "Holes, whose edge lies at Γ: 6.28 mₑ along [101], 13.5 at 17° from [10−1] and 73 along b, with a harmonic mean of 12.2. Their density-of-states mass, with all bands and valleys, is 8.45 mₑ. At the edge's own wavevector, the next band of its spin lies 0.19 eV lower. Among the states within 0.1 eV of the edge, that vertical distance falls to about 0.03 eV.", "HSE06 puts the conduction bottom at Γ, so the electrons' masses may differ from these.", "The conduction bottom is probably gadolinium's empty 4f level, as it chiefly was in 161 of the 162 similar crystals with such heavy electrons whose edges we analysed. The electrons' masses then depend strongly on where that level falls, and in one repeat a second code's was nearly three times as heavy.", "The remaining notes are on the crystal's structure and ground state.", "The magnetic order is undecided, since the lowest states are too close to rank with confidence.", "The gap depends on the order: in r²SCAN and on the same k-points, another state, with a net moment of 7.0 μB per formula unit, has a gap that is 0.09 eV narrower."], "on_the_method": {"known_error": "We have no test on magnets or on bands as narrow as its electrons' and holes', whose masses depend strongly on the functional, and whose real carriers often hop as small polarons."}}, "run_times": {"this_property": ["r²SCAN single point with band energies, 5 runs (14 atoms, 216 k-points, spin-polarised): from 22 s (bands at 1 k-point) to 72 s (bands at 320 k-points) on 16 vCPUs (Intel Xeon), summing to 4.2 min.", "BoltzTraP2, band interpolation and Boltzmann transport (14 atoms, 28 bands, 186 irreducible k-points): 13 s on 4 vCPUs (AMD EPYC).", "Together these used 69 vCPU-minutes."]}}